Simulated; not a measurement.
{"series": "Exchange of dmap in M(dmap)2 with H2O, in the gas", "what_changes": "the central atom, M", "about": "These values are gathered from the members' own records, and the series may have further members that aren't given here. A pair of members is compared in the methods that have both. The methods disagree on it if two put it in opposite orders, each by more than any stated margin, and it's otherwise too close to tell if one is within that margin. Signs are counted likewise. A percentage is null where the mean size is within the margin. Agreement between methods doesn't show that they're right.", "quantities": [{"quantity": "the reaction's enthalpy at 298 K, in kJ/mol", "methods_and_checks": ["Single points, in Gaussian bases, on PBE0-D3(BJ) structures, with shared vibrational and spin–orbit terms. CCSD(T) is in a triple-zeta basis, with MP2's correction to quadruple zeta. A member may never have been made. The check that follows covers only the members that are marked as within it. On 30 measured exchange enthalpies (nearly all the mean, per ligand, of replacing all of a centre's halides, methyls or hydrides with HF or water), ωB97M-V is off by a mean of 5 kJ/mol (11%), and passes the marks that were set beforehand."], "members": [{"member": "Mg(dmap)2", "ωB97M-V": 69.3, "PBE0-D3(BJ)": 71.1, "r²SCAN-D4": 70.5, "ωB97M(2)": 70.9, "CCSD(T)": 74.5}, {"member": "Ca(dmap)2", "ωB97M-V": 47.6, "PBE0-D3(BJ)": 50.1, "r²SCAN-D4": 47.3, "ωB97M(2)": 50.8, "CCSD(T)": 58.6}, {"member": "Sr(dmap)2", "ωB97M-V": 43.9, "PBE0-D3(BJ)": 44.6, "r²SCAN-D4": 44.8, "ωB97M(2)": 45.7, "CCSD(T)": 53.8}, {"member": "Ba(dmap)2", "ωB97M-V": 41.1, "PBE0-D3(BJ)": 40.2, "r²SCAN-D4": 40.0, "ωB97M(2)": 42.1, "CCSD(T)": 44.7}, {"member": "Fe(dmap)2", "note": "The methods disagree on the spin of Fe(dmap)2: the triplet is lower in ωB97M(2). Every value is for the quintet.", "ωB97M-V": 59.8, "PBE0-D3(BJ)": 55.5, "r²SCAN-D4": 57.0, "ωB97M(2)": 62.2}, {"member": "Co(dmap)2", "note": "In ωB97M-V, the saddle is a mixture of spins (⟨S²⟩ is 0.94, against 0.75 for a pure doublet), and its energy isn't corrected for that.", "ωB97M-V": 89.9, "PBE0-D3(BJ)": 73.7, "r²SCAN-D4": 111.9, "ωB97M(2)": 141.2}, {"member": "Ni(dmap)2", "note": "ωB97M-V's reaction energy is 36 kJ/mol below CCSD(T)'s 126 (both electronic), so the main value is unsure. In ωB97M-V the triplet of Ni(dmap)2 is only 16 kJ/mol higher, which is too little to be sure of its spin. Its own record has more doubts.", "ωB97M-V": 89.6, "PBE0-D3(BJ)": 75.8, "r²SCAN-D4": 94.5, "ωB97M(2)": 144.3, "CCSD(T)": 125.6}, {"member": "Pd(dmap)2", "ωB97M-V": 169.9, "PBE0-D3(BJ)": 165.5, "r²SCAN-D4": 174.4, "ωB97M(2)": 186.7, "CCSD(T)": 192.4}, {"member": "Pt(dmap)2", "ωB97M-V": 191.3, "PBE0-D3(BJ)": 178.8, "r²SCAN-D4": 173.9, "ωB97M(2)": 201.7, "CCSD(T)": 201.5}, {"member": "Cu(dmap)2", "ωB97M-V": 90.9, "PBE0-D3(BJ)": 86.1, "r²SCAN-D4": 92.0, "ωB97M(2)": 98.6}, {"member": "Zn(dmap)2", "ωB97M-V": 48.8, "PBE0-D3(BJ)": 46.0, "r²SCAN-D4": 48.5, "ωB97M(2)": 51.5, "CCSD(T)": 62.0}, {"member": "Ge(dmap)2", "ωB97M-V": 26.8, "PBE0-D3(BJ)": 24.6, "r²SCAN-D4": 25.6, "ωB97M(2)": 26.5, "CCSD(T)": 27.7}, {"member": "Sn(dmap)2", "ωB97M-V": 46.1, "PBE0-D3(BJ)": 41.6, "r²SCAN-D4": 43.2, "ωB97M(2)": 46.8, "CCSD(T)": 49.6}], "agreement": {"margin": 4.0, "all methods": {"on_each_member's_sign": {"agree": 13, "disagree": 0}, "on_each_pair's_order": {"agree": 65, "disagree": 2, "too_close_to_tell": 11}}, "PBE0-D3(BJ) against ωB97M-V": {"on_each_member's_sign": {"agree": 13, "disagree": 0}, "on_each_pair's_order": {"agree": 66, "disagree": 0, "too_close_to_tell": 12}, "mean_difference": -4.72, "mean_absolute_difference_as_percent_of_the_mean_size": 7.0, "mean_absolute_difference_in_changes_between_members_as_percent_of_their_mean_size": 12.7}, "r²SCAN-D4 against ωB97M-V": {"on_each_member's_sign": {"agree": 13, "disagree": 0}, "on_each_pair's_order": {"agree": 66, "disagree": 0, "too_close_to_tell": 12}, "mean_difference": 0.662, "mean_absolute_difference_as_percent_of_the_mean_size": 6.0, "mean_absolute_difference_in_changes_between_members_as_percent_of_their_mean_size": 15.4}, "ωB97M(2) against ωB97M-V": {"on_each_member's_sign": {"agree": 13, "disagree": 0}, "on_each_pair's_order": {"agree": 69, "disagree": 0, "too_close_to_tell": 9}, "mean_difference": 11.8, "mean_absolute_difference_as_percent_of_the_mean_size": 15.2, "mean_absolute_difference_in_changes_between_members_as_percent_of_their_mean_size": 33.3}, "CCSD(T) against ωB97M-V": {"on_each_member's_sign": {"agree": 10, "disagree": 0}, "on_each_pair's_order": {"agree": 39, "disagree": 0, "too_close_to_tell": 6}, "mean_difference": 11.6, "mean_absolute_difference_as_percent_of_the_mean_size": 15.0, "mean_absolute_difference_in_changes_between_members_as_percent_of_their_mean_size": 19.2}}}, {"quantity": "the saddle point's enthalpy over the separate reactants at 298 K, in kJ/mol", "methods_and_checks": ["Single points, in Gaussian bases, on PBE0-D3(BJ) structures, with shared vibrational and spin–orbit terms. CCSD(T) is in a triple-zeta basis, with MP2's correction to quadruple zeta. A member may never have been made. The check that follows covers only the members that are marked as within it. A check on 9 measured activation energies (of β-hydride elimination from alkyls of B, Al and Ga, and of the decay of SiH4, Si2H6 and GeH4) missed its marks, as only 5 gave a saddle in PBE0. With ωB97M-V added for such saddles, 9 of the same cases give one, and ωB97M-V is off by a mean of 10 kJ/mol (6.3%), and most on Si2H6, whose saddle lies under its products. Its changes between like molecules are 83% off, and too few are clear for a verdict. Any complex of the two reactants isn't calculated here. Where a Lewis acid meets a base such as NH3 or H2O, the barrier from their complex can be higher by 100 kJ/mol or more."], "members": [{"member": "Mg(dmap)2", "note": "The saddle lies below the separate reactants, which first bind to each other. In enthalpy the saddle lies below the separate products, so parting those takes more than this barrier.", "ωB97M-V": -72.3, "PBE0-D3(BJ)": -74.7, "r²SCAN-D4": -83.0, "ωB97M(2)": -70.3, "CCSD(T)": -70.4}, {"member": "Ca(dmap)2", "note": "The saddle lies below the separate reactants, which first bind to each other. In enthalpy the saddle lies below the separate products, so parting those takes more than this barrier.", "ωB97M-V": -95.1, "PBE0-D3(BJ)": -97.0, "r²SCAN-D4": -103.2, "ωB97M(2)": -93.9, "CCSD(T)": -96.4}, {"member": "Sr(dmap)2", "note": "The saddle lies below the separate reactants, which first bind to each other. In enthalpy the saddle lies below the separate products, so parting those takes more than this barrier.", "ωB97M-V": -93.1, "PBE0-D3(BJ)": -95.2, "r²SCAN-D4": -97.1, "ωB97M(2)": -92.2, "CCSD(T)": -95.2}, {"member": "Ba(dmap)2", "note": "The saddle lies below the separate reactants, which first bind to each other. In enthalpy the saddle lies below the separate products, so parting those takes more than this barrier.", "ωB97M-V": -75.9, "PBE0-D3(BJ)": -74.4, "r²SCAN-D4": -77.2, "ωB97M(2)": -73.9, "CCSD(T)": -74.2}, {"member": "Fe(dmap)2", "note": "The saddle lies below the separate reactants, which first bind to each other. In enthalpy the saddle lies below the separate products, so parting those takes more than this barrier. The methods disagree on the spin of Fe(dmap)2: the triplet is lower in ωB97M(2). Every value is for the quintet.", "ωB97M-V": -31.6, "PBE0-D3(BJ)": -30.3, "r²SCAN-D4": -27.9, "ωB97M(2)": -26.7}, {"member": "Co(dmap)2", "note": "The saddle is a doublet, and leads to products of that spin or to their complex. Reaching the quartet product needs a change of spin, and a saddle in that spin may lie lower. In enthalpy the saddle lies below the separate products, so parting those takes more than this barrier. In ωB97M-V, the saddle is a mixture of spins (⟨S²⟩ is 0.94, against 0.75 for a pure doublet), and its energy isn't corrected for that.", "ωB97M-V": 11.2, "PBE0-D3(BJ)": 10.7, "r²SCAN-D4": 13.2, "ωB97M(2)": 32.5}, {"member": "Ni(dmap)2", "note": "The saddle is a singlet, and leads to products of that spin or to their complex. Reaching the triplet product needs a change of spin, and a saddle in that spin may lie lower. In enthalpy the saddle lies below the separate products, so parting those takes more than this barrier. ωB97M-V's reaction energy is 36 kJ/mol below CCSD(T)'s 126 (both electronic), so the main value is unsure. In ωB97M-V the triplet of Ni(dmap)2 is only 16 kJ/mol higher, which is too little to be sure of its spin. In ωB97M-V, the saddle is a mixture of spins (⟨S²⟩ is 0.81, against 0.00 for a pure singlet), and its energy isn't corrected for that. Its own record has more doubts.", "ωB97M-V": 29.5, "PBE0-D3(BJ)": 21.4, "r²SCAN-D4": 31.6, "ωB97M(2)": 71.1}, {"member": "Pd(dmap)2", "note": "In enthalpy the saddle lies below the separate products, so parting those takes more than this barrier.", "ωB97M-V": 53.1, "PBE0-D3(BJ)": 53.6, "r²SCAN-D4": 46.8, "ωB97M(2)": 60.4, "CCSD(T)": 61.9}, {"member": "Pt(dmap)2", "note": "In enthalpy the saddle lies below the separate products, so parting those takes more than this barrier.", "ωB97M-V": 88.6, "PBE0-D3(BJ)": 90.2, "r²SCAN-D4": 83.0, "ωB97M(2)": 95.6, "CCSD(T)": 101.8}, {"member": "Cu(dmap)2", "note": "In enthalpy the saddle lies below the separate products, so parting those takes more than this barrier.", "ωB97M-V": 1.5, "PBE0-D3(BJ)": 1.5, "r²SCAN-D4": -1.8, "ωB97M(2)": 8.5}, {"member": "Zn(dmap)2", "note": "The saddle lies below the separate reactants, which first bind to each other. In enthalpy the saddle lies below the separate products, so parting those takes more than this barrier.", "ωB97M-V": -29.3, "PBE0-D3(BJ)": -30.2, "r²SCAN-D4": -36.9, "ωB97M(2)": -25.2, "CCSD(T)": -32.8}, {"member": "Ge(dmap)2", "ωB97M-V": 56.1, "PBE0-D3(BJ)": 46.1, "r²SCAN-D4": 44.7, "ωB97M(2)": 61.2, "CCSD(T)": 62.6}, {"member": "Sn(dmap)2", "note": "In enthalpy the saddle lies below the separate products, so parting those takes more than this barrier.", "ωB97M-V": 33.9, "PBE0-D3(BJ)": 29.4, "r²SCAN-D4": 23.3, "ωB97M(2)": 37.3, "CCSD(T)": 37.7}], "agreement": {"margin": 4.0, "all methods": {"on_each_member's_sign": {"agree": 12, "disagree": 0, "too_close_to_tell": 1}, "on_each_pair's_order": {"agree": 71, "disagree": 3, "too_close_to_tell": 4}}, "PBE0-D3(BJ) against ωB97M-V": {"on_each_member's_sign": {"agree": 12, "disagree": 0, "too_close_to_tell": 1}, "on_each_pair's_order": {"agree": 74, "disagree": 0, "too_close_to_tell": 4}, "mean_difference": -1.96, "mean_absolute_difference_as_percent_of_the_mean_size": 5.3, "mean_absolute_difference_in_changes_between_members_as_percent_of_their_mean_size": 5.5}, "r²SCAN-D4 against ωB97M-V": {"on_each_member's_sign": {"agree": 12, "disagree": 0, "too_close_to_tell": 1}, "on_each_pair's_order": {"agree": 73, "disagree": 1, "too_close_to_tell": 4}, "mean_difference": -4.7, "mean_absolute_difference_as_percent_of_the_mean_size": 11.4, "mean_absolute_difference_in_changes_between_members_as_percent_of_their_mean_size": 8.3}, "ωB97M(2) against ωB97M-V": {"on_each_member's_sign": {"agree": 12, "disagree": 0, "too_close_to_tell": 1}, "on_each_pair's_order": {"agree": 71, "disagree": 3, "too_close_to_tell": 4}, "mean_difference": 8.29, "mean_absolute_difference_as_percent_of_the_mean_size": 16.1, "mean_absolute_difference_in_changes_between_members_as_percent_of_their_mean_size": 13.7}, "CCSD(T) against ωB97M-V": {"on_each_member's_sign": {"agree": 9, "disagree": 0}, "on_each_pair's_order": {"agree": 33, "disagree": 0, "too_close_to_tell": 3}, "mean_difference": 3.22, "mean_absolute_difference_as_percent_of_the_mean_size": 7.2, "mean_absolute_difference_in_changes_between_members_as_percent_of_their_mean_size": 7.6}}}]}